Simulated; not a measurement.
{"formula": "Sc3AlC", "space_group": "Pm-3m", "property": "surface energy and work function", "of": {"face": "(1 0 0)", "terminations": ["Sc2C, with ScAl at 2.25 Å beneath it as cut", "ScAl, with Sc2C at 2.25 Å beneath it as cut"]}, "method": {"name": "r²SCAN on a slab", "program": "dft", "known_error": "In our r²SCAN tests, work functions were 0.2 eV too low on average and up to 0.7 (37 faces of 16 crystals), and five elements' mean surface energies within 21% of measurement; compounds' are untested."}, "notes": ["The surface stress is rough: in our test on one face of a metal, it went from 0.8 to 1.9 N/m with the mesh and the thickness.", "The cut breaks 19.7 Sc–Al (3.18 Å), 19.7 Sc–Sc (3.18 Å) and 4.9 Sc–C (2.25 Å) bonds per nm², for the two new faces together.", "The slab's two sides differ, so its energy and stress are their means, and any pair of numbers is in the order of the terminations.", "The slab is bare and stoichiometric. A learned potential (PET-OMat) chose its cut and starting positions, from which r²SCAN relaxed it, with its middle held. A reconstruction may have been missed, and no other thickness was tried."], "structure": {"cell": {"a": 4.502}, "sites": [["Sc", "3c", 0, 0.5, 0.5], ["Al", "1a", 0, 0, 0], ["C", "1b", 0.5, 0.5, 0.5]], "relaxed_in": "r²SCAN", "starting_structure": "a calculated one from the Materials Project", "slab": {"atoms": 15, "thickness_A": 13.5, "surface_cell": {"a": 4.5, "b": 4.5, "gamma": 90.0}}}, "values": {"mean_surface_energy_J_per_m2": 1.57, "work_function_eV": [3.36, 3.3], "mean_tensile_surface_stress_averaged_over_directions_N_per_m": 0.7, "outer_atoms_move_out_from_slab_middle_A": [{"Sc": -0.05, "C": -0.05}, {"Sc": -0.09, "Al": -0.31}]}, "ground_state": {"method": "r²SCAN", "program": "dft", "energy_above_hull_meV_per_atom": 0, "magnetic_order": "none"}, "run_times": {"this_property": ["The learned potential PET-OMat, first guess at the structure, which DFT may not use (5 atoms): 6 s on 4 vCPUs (AMD EPYC).", "The learned potential PET-OMat, screening and relaxations of candidate slabs, 3 runs (at most 112 atoms): from 26 s (1 face) to 1.9 min (7 faces) on 16 vCPUs (AMD EPYC), summing to 2.9 min.", "r²SCAN relaxation in a fixed cell, 4 runs (cell with vacuum): from 12 s (15 atoms, 64 k-points, 4 steps) to 88 s (60 atoms, 24 k-points, 5 steps) on 16 vCPUs (AMD EPYC), summing to 2.9 min.", "r²SCAN single point, 4 runs: from 12 s (5 atoms, 2,160 k-points) to 29 s (5 atoms, 2,268 k-points) on 4 vCPUs (AMD EPYC), summing to 92 s.", "r²SCAN single point, 4 runs: from 27 s (30 atoms, 81 k-points, cell with vacuum) to 50 s (60 atoms, 45 k-points, cell with vacuum) on 16 vCPUs (AMD EPYC), summing to 2.3 min.", "Together these used 2.3 vCPU-hours.", "These runs were for 4 cuts of its faces together."]}}